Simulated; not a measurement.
{"formula": "Ba2CuAuO4", "space_group": "P4/mmm", "property": "a calculation that gave no result", "of": {"calculation": "the phonons' Boltzmann equation", "settings": {"functional": "r2SCAN", "temperature": 300, "grain": 100}}, "method": {"name": "the phonons' Boltzmann equation, for the crystal as relaxed in r²SCAN", "program": "dft"}, "notes": ["The remaining notes are on the crystal's structure and ground state.", "r²SCAN binds monovalent Cu in oxides too weakly against divalent Cu and the metal, by about 0.1 eV for each Cu atom in our test against measurement. So it makes Cu₂O unstable against CuO and Cu, though the real one is stable.", "Without a U, r²SCAN can turn an insulating oxide or halide with moments into a metal.", "r²SCAN can give a metal moments that are too large, or that the real one lacks, and can choose the wrong order."], "caution": "The crystal's structure or ground state is in some doubt; see the notes after the results.", "structure": {"cell": {"a": 3.826, "c": 9.207}, "sites": [["Ba", "2g", 0, 0, 0.2177], ["Cu", "1c", 0.5, 0.5, 0], ["Au", "1d", 0.5, 0.5, 0.5], ["O", "2f", 0, 0.5, 0], ["O", "2h", 0.5, 0.5, 0.2865]], "relaxed_in": "r²SCAN", "starting_structure": "a calculated one, made by putting other elements into a structure from the Materials Project or the Crystallography Open Database and relaxing it with the learned potential PET-OMat"}, "ground_state": {"method": "r²SCAN", "program": "dft", "energy_above_hull_meV_per_atom": 34, "magnetic_order": "ferromagnetic", "kind_of_order_is_decided_in_this_method": false}, "notes_on_the_results": {"notes": ["The conductivity isn't settled, since in 2 of the first 2 pairs of displaced supercells the electrons settled with other magnetic moments than the crystal's at rest. The supercells have other k-points and another smearing than the ground state, which can change a metal's moments too.", "The remaining notes are on the crystal's structure and ground state.", "The magnetic order is undecided, since the lowest states are too close to rank with confidence."]}, "run_times": {"this_calculation": ["Drawing of randomly displaced supercells: 2 s on 4 vCPUs (AMD EPYC).", "r²SCAN single point, 4 runs (spin-polarised): from 32 s (24 atoms, 45 k-points) to 69 s (40 atoms, 3×3×3 k-mesh) on 16 vCPUs, summing to 3.1 min.", "Together these used 50 vCPU-minutes."]}}